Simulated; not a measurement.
{"material": "amorphous Al₄₈Zr₃₁La₂₁ oxide", "nominal_atomic_percent": {"Al": 18.08, "La": 7.91, "O": 62.34, "Zr": 11.68}, "how_its_cells_were_made": "The learned potential PET-MAD-S 1.6 cooled 6 melts of about 100 atoms (starting temperature 3600 to 4500 K) at 79 to 99 K/ps, with its pressure corrected to DFT's, to 45% of their starting temperature, and then to 300 K in a few ps. VASP, in r²SCAN+rVV10 without spin, then relaxed each glass's atoms and volume at 0 K. Springs kept the hot anions from pairing. So fast a quench leaves more disorder than a real glass has, and the composition may really crystallise or unmix.", "cell": "Number 6 of 6. One cell's values scatter about the glass's.", "atoms_in_the_cell": {"Al": 18, "La": 8, "O": 63, "Zr": 12}, "structure": {"method": "A learned potential's quench, last relaxed in r²SCAN+rVV10 by our DFT code.", "cubic_cell_side_angstrom": 10.883, "positions_angstrom": {"Al": [[9.59, 6.24, 10.67], [6.12, 1.0, 8.12], [8.5, 4.84, 5.47], [3.61, 3.0, 8.31], [4.0, 5.73, 9.15], [0.82, 0.71, 5.51], [6.51, 9.15, 6.68], [10.62, 9.21, 1.32], [9.66, 2.42, 4.32], [7.93, 8.6, 9.41], [1.03, 4.14, 9.52], [1.14, 1.57, 8.2], [5.5, 8.54, 3.78], [4.79, 3.56, 0.25], [10.78, 10.12, 9.35], [7.3, 8.9, 1.75], [9.11, 10.77, 7.21], [7.22, 1.91, 0.14]], "La": [[3.48, 2.46, 3.07], [10.47, 6.79, 3.27], [6.92, 1.37, 3.83], [3.58, 7.17, 5.76], [7.08, 5.04, 2.27], [1.51, 1.17, 0.49], [5.14, 3.93, 5.8], [10.49, 7.17, 7.32]], "O": [[0.28, 2.36, 5.26], [9.24, 9.47, 8.56], [4.76, 5.82, 7.52], [0.4, 3.26, 0.03], [5.46, 10.5, 7.19], [4.04, 2.0, 0.65], [8.35, 3.07, 5.31], [4.72, 1.39, 4.85], [8.46, 6.9, 9.49], [10.37, 0.8, 8.28], [6.51, 3.45, 0.54], [3.12, 4.66, 4.43], [4.13, 4.46, 1.63], [4.78, 6.87, 3.53], [4.95, 2.17, 7.53], [5.76, 8.15, 5.53], [2.05, 0.97, 6.8], [7.12, 9.21, 10.81], [0.01, 5.69, 9.62], [0.88, 8.51, 9.1], [8.76, 2.1, 10.3], [10.44, 10.49, 5.99], [3.04, 9.17, 6.93], [5.89, 3.44, 3.68], [5.58, 6.22, 9.97], [2.26, 2.47, 9.28], [2.84, 3.74, 6.91], [0.43, 4.69, 3.89], [3.48, 7.13, 1.04], [7.07, 5.39, 6.35], [1.51, 6.25, 6.5], [9.32, 5.27, 1.2], [9.28, 3.0, 2.71], [9.86, 7.95, 5.18], [7.08, 9.43, 3.55], [3.37, 7.46, 9.4], [4.0, 9.46, 4.3], [6.83, 8.15, 8.1], [6.73, 0.88, 1.54], [7.97, 9.93, 6.1], [10.48, 7.59, 0.52], [1.59, 0.03, 9.24], [3.26, 0.11, 1.95], [0.23, 3.25, 8.11], [2.08, 0.16, 4.42], [4.52, 3.98, 9.46], [7.86, 1.21, 7.67], [0.23, 9.58, 3.09], [6.68, 7.21, 1.47], [1.61, 8.94, 1.03], [9.02, 8.88, 2.19], [2.09, 7.48, 3.68], [10.47, 10.5, 0.15], [9.14, 0.75, 4.04], [5.33, 9.27, 1.86], [7.89, 4.29, 8.66], [2.38, 5.26, 9.76], [1.31, 5.7, 1.55], [10.03, 5.09, 6.34], [4.32, 9.71, 10.2], [6.1, 1.05, 9.88], [8.5, 5.68, 3.95], [1.32, 2.45, 2.39]], "Zr": [[10.85, 3.91, 1.89], [5.12, 7.86, 0.2], [1.58, 6.99, 10.81], [1.14, 4.39, 5.8], [9.17, 9.62, 4.3], [2.81, 9.3, 8.86], [2.28, 9.45, 2.98], [3.17, 5.91, 2.7], [3.7, 10.87, 5.81], [4.98, 0.14, 0.71], [6.81, 5.95, 8.28], [9.07, 2.72, 8.53]]}}, "density": {"method": "The volume that VASP's r²SCAN+rVV10 gave after the learned potential's quench.", "known_error": "It was 4% from the measured density (root mean square) in 45 oxide glasses and dense films.", "g_per_cm3": 4.77}, "thermal_conductivity": {"method": "Calculated by the harmonic theory of Allen and Feldman, in r²SCAN+rVV10 without spin, by our plane-wave PAW DFT code. That relaxed the cell's atoms again at its volume, to 0.003 eV/Å, and found its force constants by perturbation theory, at 500 eV and Γ. They were interpolated to 4×4×4 wavevectors, with the long-ranged forces of the Born charges. A mode's diffusivity sums its couplings to the others by the heat flux, and we gave that sum's delta function a Gaussian's standard deviation of 1.2 meV, which is four spacings of the lower half of the modes. The modes have Bose–Einstein statistics, and the structure is frozen at every temperature. Anharmonicity, the long free paths of sound waves, any electrons' heat and a film's interfaces are left out.", "known_error": "It usually reads low, and it failed its check on films. For about 55 bulk oxide glasses at room temperature, it gave a median 0.8 of the measured value, and 0.65 to 1.1 for eight in ten. About a quarter of those were measured as diffusivities, which we multiplied by our own heat capacities. For 19 oxide and nitride films the median was 0.8 too, but that range was 0.5 to 1.6, and it predicted the changes between one laboratory's films no better than assuming none. In–Zn and In–Ga–Zn oxides read 0.45 to 0.75, and no oxide of Hf or Zr could be checked. Other temperatures are nearly unchecked, and the cold values can be much lower still, as Si₃N₄'s was at 100 K.", "at_300_k_w_per_m_k": 0.937, "along_x_y_and_z_at_300_k_w_per_m_k": [0.945, 0.975, 0.892], "by_temperature_w_per_m_k": {"100 K": 0.421, "150 K": 0.617, "200 K": 0.76, "250 K": 0.863, "300 K": 0.937, "400 K": 1.03, "500 K": 1.08, "600 K": 1.12}}, "dielectric_response": {"method": "Perturbation theory in r²SCAN+rVV10 by our DFT code, on a shifted 2×2×2 mesh, with the ions' part from the harmonic modes at Γ. One soft mode can dominate that part in a cell.", "known_error": "These weren't themselves checked against measurements. In 356 oxide cells both constants were a median 2% above those of a method in VASP, whose static constant erred by about 25% against measured oxides. That one was 1.6 to 1.8 times too high for five of nine films with much La or Zr, and only 0.4 to 0.6 of the four highest measured constants, those of Nb₂O₅, SrTa₂O₆, LaLuO₃ and a bismuth borate.", "electronic_dielectric_constant": 3.77, "static_dielectric_constant": 15.7, "mean_born_charges_e": {"Al": 2.84, "La": 4.07, "O": -2.26, "Zr": 4.87}}, "run_times": ["r²SCAN+rVV10 relaxation, perturbation theory with a field and Allen–Feldman sums in our DFT code (101 atoms): 795 s on 16 vCPUs (Intel Xeon)."]}